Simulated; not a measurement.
{"formula": "K2LiP", "space_group": "Cmcm", "property": "spin–orbit splittings at the band edges", "method": {"name": "r²SCAN with spin–orbit coupling", "program": "dft", "known_error": "In our tests on 11 semiconductors with no atom heavier than tellurium, r²SCAN's split-off energies were typically 5% under the measured ones (in Carrier and Wei, arXiv:cond-mat/0403409), while its gaps are usually too narrow, and its spin splittings have had only one test against measurement (Sakano et al., arXiv:1205.3005)."}, "notes": ["The bands, and so the gap, were made self-consistent with spin–orbit coupling, with no atom moved.", "The crystal has an inversion, which with time reversal keeps every level twofold, so no band's spins are split.", "Coordinates of k are in the reciprocal axes of the conventional cell.", "The remaining notes are on the crystal's structure and ground state.", "The gap in r²SCAN+rVV10 is typically 20 to 30% too narrow, by our tests."], "values": {"r²SCAN_gap_without_the_coupling_eV": 1.43, "r²SCAN_gap_with_the_coupling_eV": 1.43, "valence_top_at": "near k = (1, 0.04, 0.01)", "conduction_bottom_at": "Γ", "valence_spin_splitting_meV": 0, "valence_spin_splitting_coefficient_α_eV_Å": 0, "conduction_spin_splitting_meV": 0, "conduction_spin_splitting_coefficient_α_eV_Å": 0}, "structure": {"cell": {"a": 9.815, "b": 7.86, "c": 5.806}, "sites": [["K", "8g", 0.1666, 0.3686, 0.25], ["Li", "4a", 0, 0, 0], ["P", "4c", 0, 0.7586, 0.25]], "relaxed_in": "r²SCAN+rVV10", "starting_structure": "a calculated one, made by putting other elements into a structure from the Materials Project or the Crystallography Open Database and relaxing it with the learned potential PET-OMat"}, "ground_state": {"method": "r²SCAN+rVV10", "program": "dft", "energy_above_hull_meV_per_atom": 0, "magnetic_order": "none"}, "notes_on_the_results": {"notes": ["Without the coupling, neither edge is a threefold level that lies clear of the other bands, so no split-off energy is given."]}, "run_times": {"this_property": ["r²SCAN single point, 2 runs (8 atoms): 7 s (36 k-points) and 13 s (180 k-points) on 4 vCPUs (Intel Xeon).", "r²SCAN single point with band energies, 2 runs (8 atoms, 36 k-points): 6 s (bands at 8 k-points) and 14 s (bands at 70 k-points) on 4 vCPUs (Intel Xeon).", "r²SCAN+SOC single point with band energies (8 atoms, 36 k-points, with a search for the band edges over many further k-points): 18 s on 16 vCPUs (Intel Xeon).", "Together these used 7.5 vCPU-minutes."]}}